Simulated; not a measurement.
{"formula": "ScAg", "space_group": "Pm-3m", "property": "relaxed structure and ground state", "method": {"name": "MS2", "program": "VASP 6.6.1", "in_general": "The crystal is relaxed with density functional theory in VASP, a plane-wave PAW code, using MS2, a meta-GGA functional, with spin. DFT starts from a learned potential's guess (PET-MAD or PET-OMat) where that lies near the starting structure, and from the starting structure too where the guess goes far. A few collinear magnetic orders are tried wherever a moment survives, and the relaxation keeps the starting symmetry unless such an order lowers it. All this is at 0 K, for perfectly ordered crystals, without zero-point energy, spin–orbit coupling, a Hubbard U or long-range dispersion forces. VASP gives the energies, forces and stresses, and our own optimiser moves the atoms and the cell, with the stress corrected for the finite cutoff. In our tests, runs on one structure settled in states up to 0.17 eV per atom apart, and volumes were up to 8% too small."}, "structure": {"cell": {"a": 3.404}, "sites": [["Sc", "1a", 0, 0, 0], ["Ag", "1b", 0.5, 0.5, 0.5]], "relaxed_in": "MS2", "starting_structure": "a measured one from the Crystallography Open Database", "before_relaxation": {"space_group": "Pm-3m", "cell": {"a": 3.412}, "sites": [["Sc", "1a", 0, 0, 0], ["Ag", "1b", 0.5, 0.5, 0.5]]}}, "values": {"volume_Å3_per_atom": 19.73, "density_g_per_cm3": 6.43, "formation_energy_eV_per_atom": -0.293, "band_gap_eV": 0.0, "magnetic_order": "none"}, "measured": ["Measured at an unlisted temperature: a = 3.412 Å (Transactions of the Metallurgical Society of AIME 224, 1082, 1962; COD 1509537). The relaxed volume is 0.7% smaller."], "notes_on_the_results": {"notes": ["Relaxed ScAg: space group Pm-3m, 2 atoms in the primitive cell, 19.73 Å³ per atom, 6.43 g/cm³", "Neighbours: Sc has 8 Ag at 2.95 Å and 6 Sc at 3.40 Å. Ag has 8 Sc at 2.95 Å and 6 Ag at 3.40 Å.", "Formation energy: −0.293 eV per atom, from hcp Sc (space group P6_3/mmc, ferromagnetic in MS2, unlike the real metal) and fcc Ag (space group Fm-3m).", "Magnetism: no moments. No lower state came from starting with parallel spins.", "Band gap (MS2): none, so it is a metal. The density of states at the Fermi level, averaged over about 0.1 eV, is 0.69 per eV per atom."]}, "run_times": {"this_calculation": ["VASP, MS2 single point, 3 runs (2 atoms, light settings): from 21 s (108 k-points, spin-polarised) to 62 s (11×11×11 k-mesh, spin-polarised) on 4 vCPUs (AMD EPYC), summing to 1.9 min.", "The learned potential PET-OMat, finite-difference Hessian to precondition DFT's relaxation, 2 runs (2 atoms): 9 to 14 s each on 4 vCPUs (AMD EPYC).", "VASP, MS2 relaxation, 2 runs (2 atoms, 3 steps): 2.2 min (1,372 k-points) and 2.5 min (2,916 k-points) on 4 vCPUs (AMD EPYC).", "VASP, MS2 single point with band energies (2 atoms, 1,024 k-points, bands at 118 k-points): 70 s on 4 vCPUs (AMD EPYC).", "Together these used 33 vCPU-minutes."]}}